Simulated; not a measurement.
{"formula": "Cu2CdGeSe2S2", "space_group": "Fmm2", "property": "point defect", "of": {"defect": "S vacancy"}, "method": {"name": "r²SCAN supercell at one k-point, searched from several starting structures in PBEsol, corrected for its size, and set against HSE06's band edges", "program": "VASP 6.6.1, with our DFT code for the band edges and the permittivity, and pydefect 0.10.1 for the correction", "known_error": "Seven anion vacancies' levels were 0.6 eV from measured ones on average; formation energies were 0.5 eV off for Schottky and Frenkel pairs, nearly all in halides, and a like calculation of neutral oxygen vacancies was 0.8 eV off."}, "notes": ["The remaining notes are on the crystal's structure and ground state.", "r²SCAN puts Cu's and Ag's filled d levels too high, so such a compound's gap is typically 0.6 to 1.1 eV too narrow, and can close."], "caution": "Some of these results are doubtful; see the notes after them.", "structure": {"cell": {"a": 7.944, "b": 7.976, "c": 10.792}, "sites": [["Cu", "8b", 0.25, 0.25, 0], ["Cd", "4a", 0, 0, 0.228], ["Ge", "4a", 0, 0, 0.7329], ["Se", "8c", 0, 0.2324, 0.8714], ["S", "8d", 0.2248, 0, 0.6024]], "relaxed_in": "r²SCAN", "starting_structure": "a calculated one from the Open Quantum Materials Database"}, "values": {"host_band_gap_eV": 1.22, "stable_charges": [0], "further_charges_may_be_stable": true, "transition_levels": [], "formation_energy_with_fermi_level_at_valence_band_top_eV": {"0": 1.47}, "formation_energy_with_fermi_level_in_mid_gap_eV": 1.47, "growth_for_these_energies": {"favours_the_defect": "most", "chemical_potentials_from_elements_at_0_K_eV": {"S": -0.71}, "in_equilibrium_with": ["the phases into which the crystal would decompose, in its place", "elemental Ge", "solid GeSe₂ from the Materials Project", "solid Cu₅Ge₂S₇ (structure by analogy)", "solid Cu₅Ge₂Se₇ (structure by analogy)"]}}, "ground_state": {"method": "r²SCAN", "program": "our DFT code", "energy_above_hull_meV_per_atom": 16, "magnetic_order": "none"}, "notes_on_the_results": {"notes": ["Charges from +2 to 0 were calculated, in a supercell of 48 atoms whose images lie 10.4 Å apart. There, at one mean-value k-point, away from Γ, VASP relaxed six defect structures with PBEsol, and then, with r²SCAN, the best at each charge that the defect held. A relaxation stops, often at its first step in the second functional, once it is predicted to gain under 4 meV more in the first or 8 meV in the second, and that gain is counted. One that runs out of steps may have up to 50 meV left. The size correction (after Kumagai and Oba) uses a static permittivity of 11.3 to 11.8 by axis, from our DFT code's perturbation theory with r²SCAN. That functional gives this crystal a direct gap of only 0.48 eV, so the permittivity is a rough one, from a coarse k-mesh that avoids the points of high symmetry.", "Aligned by the mean electrostatic potential, HSE06's valence-band top lies 0.59 eV below r²SCAN's, and its conduction-band bottom 0.14 eV above r²SCAN's, whose gap is 0.49 eV with the supercell's settings. Unless it is said below, a deep level stays put while those edges move, so its depth changes by that edge's shift.", "The defect is neutral at every Fermi level, with no level in the gap.", "At a charge of 0, its nearest Ge (at first 2.27 Å away) moves about 0.4 Å inwards, its 2 nearest Cu (at first 2.29 Å away) move about 0.7 Å outwards, and its nearest Cd (at first 2.57 Å away) moves about 0.5 Å inwards.", "These energies put the crystal 16 meV per atom above its competing phases of other formulas, which is within the functional's error, so it is taken as level with them, which narrows the chemical potentials' range or fixes them.", "No run was made at a negative charge, since the search stops where PBEsol shows no level of the defect's own for more electrons, so such a state isn't ruled out."]}, "run_times": {"this_property": ["Our DFT code, r²SCAN single point (8 atoms, 4×4×4 k-mesh): 10 s on 4 vCPUs (Intel Xeon).", "Our DFT code, HSE06 single point with band energies (8 atoms, 5×5×5 k-mesh, bands at 2 k-points): 1.7 min on 16 vCPUs (Intel Xeon).", "Our DFT code, r²SCAN single point with band energies (8 atoms, 5×5×5 k-mesh, bands at 4 k-points): 13 s on 4 vCPUs (Intel Xeon).", "Our DFT code, r²SCAN DFPT permittivity and Born charges with their ground state (8 atoms, 4×4×4 k-mesh): 14 min on 4 vCPUs (Intel Xeon).", "Our DFT code, r²SCAN DFPT Γ-point phonons with their ground state (8 atoms, 4×4×4 k-mesh): 67 s on 16 vCPUs (Intel Xeon).", "pydefect, finite-size charge corrections, 3 runs: 2 s each on 4 vCPUs, summing to 6 s.", "Its runs, timed or not, include those on the perfect crystal, and any on an element, but not those behind its hull of competing phases."]}}